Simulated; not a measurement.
{"formula": "Na2Zn3F8", "space_group": "C2/m", "property": "spin–orbit splittings at the band edges", "method": {"name": "r²SCAN with spin–orbit coupling", "program": "dft", "known_error": "In our tests on 11 semiconductors with no atom heavier than tellurium, r²SCAN's split-off energies were typically 5% under the measured ones (in Carrier and Wei, arXiv:cond-mat/0403409), while its gaps are usually too narrow, and its spin splittings have had only one test against measurement (Sakano et al., arXiv:1205.3005)."}, "notes": ["The bands, and so the gap, were made self-consistent with spin–orbit coupling, with no atom moved.", "The crystal has an inversion, which with time reversal keeps every level twofold, so no band's spins are split.", "Coordinates of k are in the reciprocal axes of the conventional cell.", "The remaining notes are on the crystal's structure and ground state.", "The gap of a halide in r²SCAN is typically 25 to 35% too narrow, by our tests."], "values": {"r²SCAN_gap_without_the_coupling_eV": 4.98, "r²SCAN_gap_with_the_coupling_eV": 4.98, "valence_top_at": "zone-boundary point k = (0, 0, 0.5)", "conduction_bottom_at": "Γ", "valence_spin_splitting_meV": 0, "valence_spin_splitting_coefficient_α_eV_Å": 0, "conduction_spin_splitting_meV": 0, "conduction_spin_splitting_coefficient_α_eV_Å": 0}, "structure": {"cell": {"a": 11.067, "b": 6.196, "c": 5.209, "beta": 110.38}, "sites": [["Na", "4i", 0.277, 0, 0.8441], ["Zn", "2a", 0, 0, 0], ["Zn", "4h", 0, 0.2622, 0.5], ["F", "4i", 0.1023, 0, 0.4154], ["F", "4i", 0.3926, 0, 0.5638], ["F", "8j", 0.1085, 0.2221, 0.8969]], "relaxed_in": "r²SCAN", "starting_structure": "a calculated one from the Alexandria database"}, "ground_state": {"method": "r²SCAN", "program": "dft", "energy_above_hull_meV_per_atom": 20, "magnetic_order": "none"}, "notes_on_the_results": {"notes": ["Without the coupling, neither edge is a threefold level that lies clear of the other bands, so no split-off energy is given."]}, "run_times": {"this_property": ["r²SCAN+SOC single point with band energies (13 atoms, 60 k-points, with a search for the band edges over many further k-points): 13 s on 16 vCPUs (Intel Xeon)."]}}